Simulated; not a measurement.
{"formula": "Hf2ZrIr2In3", "space_group": "Amm2", "property": "Bader charges", "method": {"name": "r²SCAN, with Bader's analysis of the density", "program": "our DFT code", "known_error": "In our tests on over 100 crystals, our DFT code's and VASP's mean charges of an element differed by 0.01 e in the median, and by about 0.3 e at most, in perchlorates, where our DFT code's match a calculation with all the electrons."}, "notes": ["A Bader charge is not an oxidation state: in a salt it's usually smaller, and in an alloy it also counts how the atoms share the space.", "Our own script averages the atoms' charges, and gives any maximum of the density on a bond between two like atoms of a non-metal or metalloid to those atoms.", "Electrons between the atoms, as in an electride, count as an atom's unless the density has a maximum there.", "The values leave out spin–orbit coupling."], "structure": {"cell": {"a": 3.265, "b": 12.998, "c": 7.489}, "sites": [["Hf", "4d", 0, 0.2113, 0], ["Zr", "2a", 0, 0, 0.3676], ["Ir", "4e", 0.5, 0.168, 0.2882], ["In", "2b", 0.5, 0, 0.0205], ["In", "4e", 0.5, 0.1155, 0.674]], "relaxed_in": "r²SCAN", "starting_structure": "a calculated one from the Open Quantum Materials Database"}, "values": {"mean_charges_e": {"Hf": 1.63, "Zr": 1.59, "Ir": -1.96, "In": -0.32}, "mean_basin_volumes_Å3": {"Hf": 14.1, "Zr": 14.1, "Ir": 24.1, "In": 22.8}}, "ground_state": {"method": "r²SCAN", "program": "our DFT code", "energy_above_hull_meV_per_atom": 0, "magnetic_order": "none"}, "run_times": {"this_property": ["Our DFT code, r²SCAN single point with Bader charges (8 atoms, 600 k-points): 57 s on 4 vCPUs (AMD EPYC)."]}}